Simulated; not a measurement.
{"formula": "Ir0.5Rh0.5Ge", "space_group": "Pnma", "property": "random alloy", "of": {"alloy": "Ir1-xRhxGe", "x": 0.5}, "method": {"name": "r²SCAN on a special quasirandom cell of 64 atoms, at 0 K and without the entropy of mixing", "program": "The DFT code, and icet 4.0 for the arrangement", "known_error": "We have no test on such alloys, and in our tests on eight alloys of two metals, the mixing energy missed the measured or fitted one by 17 meV per atom on average, and by 48 in Cu–Au."}, "notes": ["Neither end member was found to have moments, and the cell was calculated without spin.", "The formation energy is relative to fcc Ir, fcc Rh and diamond Ge."], "structure": {"cell": {"a": 5.621, "b": 3.448, "c": 6.344}, "sites": [[{"Ir": 0.5, "Rh": 0.5}, "4c", 0.0036, 0.25, 0.2066], ["Ge", "4c", 0.1931, 0.25, 0.5719]], "relaxed_in": "r²SCAN", "starting_structure": "one between the relaxed IrGe and RhGe, both begun in the structure of IrGe, which is a measured one from the Crystallography Open Database"}, "values": {"mixing_energy_meV_per_atom": -6.3, "interaction_parameter_eV_per_shared_site": -0.05, "formation_energy_eV_per_atom": -0.453, "density_g_per_cm3": 11.9, "volume_Å3_per_atom": 15.37, "volume_above_vegards_law_percent": -0.1}, "ground_state": {"method": "r²SCAN", "program": "dft", "energy_above_hull_meV_per_atom": 0}, "notes_on_the_results": {"notes": ["Among measured and predicted phases the hull is of Rh3IrGe4 (Pm) and RhIr3Ge4 (Pm), and lies 3 meV per atom below the end members in this structure, from which the mixing energy is taken. The alloy lies below that hull.", "The mixing energy takes the end members on the cell's own k-points, and would be −5.7 meV per atom with them on their usual meshes. In our tests on small cells of metals, the k-points left errors of up to 4 meV per atom in the mixing energy.", "The structure is the supercell's average, in IrGe's symmetry, and the atoms lie up to 0.05 Å from its sites. A learned potential took the relaxation's first steps, and DFT finished it.", "Another structure of this formula, one from OQMD in space group Pmn2_1, lies 1 meV per atom below the crystal, which counts as a tie, and has nearly the same volume."]}, "run_times": {"this_property": ["r²SCAN single point, 5 runs (8 atoms): from 8 s (240 k-points, spin-polarised, light settings) to 22 s (72 k-points, spin-polarised) on 4 vCPUs, summing to 77 s.", "r²SCAN relaxation (8 atoms, 320 k-points, 6 steps): 6 s on 16 vCPUs (AMD EPYC).", "r²SCAN relaxation (8 atoms, 672 k-points, 6 steps): 67 s on 4 vCPUs (Intel Xeon Platinum 8259CL).", "r²SCAN single point with band energies (8 atoms, 360 k-points, bands at 305 k-points): 22 s on 4 vCPUs (Intel Xeon Platinum 8488C).", "r²SCAN single point with density of states (8 atoms, 192 k-points, 1,536-point k-mesh for the density of states): 12 s on 4 vCPUs (Intel Xeon 6975P-C).", "r²SCAN+SOC single point with density of states (8 atoms, 192 k-points, 1,536-point k-mesh for the density of states): 97 s on 4 vCPUs (Intel Xeon Platinum 8488C).", "The learned potential PET-MAD, first guess at the structure, which DFT may not use (8 atoms): 13 s on 4 vCPUs (AMD EPYC).", "r²SCAN single point, 7 runs (8 atoms): from 10 s (270 k-points, light settings) to 49 s (960 k-points) on 4 vCPUs (AMD EPYC), summing to 2.8 min.", "r²SCAN single point (64 atoms, 120 k-points): 4.2 min on 16 vCPUs (AMD EPYC).", "r²SCAN relaxation, 2 runs: 10 s (8 atoms, 320 k-points, 7 steps) and 5.9 min (64 atoms, 4×4×4 k-mesh, 5 steps) on 16 vCPUs (AMD EPYC).", "r²SCAN single point with band energies (8 atoms, 360 k-points, bands at 315 k-points): 9 s on 16 vCPUs (AMD EPYC).", "The learned potential PET-MAD, relaxations of the shaken end members, with the choice of their supercell (64 atoms): 41 s on 4 vCPUs (AMD EPYC).", "icet and the learned potential PET-MAD, search for a special quasirandom structure, and its relaxation to start DFT from (64 atoms): 50 s on 4 vCPUs (AMD EPYC).", "Together these used 3.4 vCPU-hours.", "Of these, the runs added for a random alloy's supercell (methods run: r²SCAN, a learned potential) used 3.3 vCPU-hours.", "A calculation may also rest on runs that weren't added for it.", "Its runs, timed or not, include those on its pure end members."]}}